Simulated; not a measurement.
{"formula": "Bi4V2O11", "space_group": "Cm", "property": "point defect", "of": {"defect": "O vacancy", "site": ["O", "2a", 0.9185, 0, 0.7546]}, "method": {"name": "r²SCAN supercell at one k-point, searched from several starting structures in PBEsol, corrected for its size, and set against HSE06's band edges", "program": "VASP 6.6.1, with our DFT code for the band edges and the permittivity, and pydefect 0.10.1 for the correction", "known_error": "Seven anion vacancies' levels were 0.6 eV from measured ones on average; formation energies were 0.5 eV off for Schottky and Frenkel pairs, nearly all in halides, and a like calculation of neutral oxygen vacancies was 0.8 eV off."}, "notes": ["In such a compound of Bi and V, HSE06's gap may be too wide as well as too narrow, and the levels' depths err with it. The edges' error also passes into the formation energies of charged states, and of those with a shallow or localised carrier.", "The remaining notes are on the crystal's structure and ground state.", "With spin–orbit coupling a gap in r²SCAN is usually too narrow, so it needn't be nearer the real one than the gap without."], "caution": "Some of these results are doubtful; see the notes after them.", "structure": {"cell": {"a": 5.68, "b": 15.153, "c": 5.63, "beta": 92.21}, "sites": [["Bi", "4b", 0, 0.1612, 0], ["Bi", "4b", 0.0706, 0.3238, 0.4774], ["V", "2a", 0.0725, 0, 0.5125], ["V", "2a", 0.502, 0, 0.9422], ["O", "2a", 0.2795, 0, 0.119], ["O", "2a", 0.3731, 0, 0.6435], ["O", "2a", 0.9185, 0, 0.7546], ["O", "4b", 0.132, 0.3988, -0.0022], ["O", "4b", 0.3007, 0.2471, 0.2246], ["O", "4b", 0.3202, 0.2501, 0.7071], ["O", "4b", 0.4914, 0.4023, 0.3817]], "relaxed_in": "r²SCAN", "starting_structure": "a calculated one from the Alexandria database"}, "values": {"host_band_gap_eV": 3.69, "stable_charges": [2, 1, 0], "further_charges_may_be_stable": true, "transition_levels": [{"charges": "+2/+1", "above_valence_band_eV": 2.14, "below_conduction_band_eV": 1.56, "kind": "electron localised at the defect"}, {"charges": "+1/0", "above_valence_band_eV": null, "below_conduction_band_eV": null}], "formation_energy_with_fermi_level_at_valence_band_top_eV": {"+2": -4.45, "+1": -2.31, "0": null}, "formation_energy_with_fermi_level_in_mid_gap_eV": -0.75, "growth_for_these_energies": {"favours_the_defect": "most", "chemical_potentials_from_elements_at_0_K_eV": {"O": -1.7}, "in_equilibrium_with": ["the phases into which the crystal would decompose, in its place", "solid BiVO₄ from the Materials Project", "solid Bi₂₄V₂O₄₁ from the Materials Project", "solid Bi₆V₃O₁₆ from the Materials Project"]}, "opposite_growth": {"chemical_potentials_from_elements_at_0_K_eV": {"O": -1.1}, "in_equilibrium_with": ["the phases into which the crystal would decompose, in its place", "O₂ gas at 1000 K and 1 bar"], "adds_to_formation_energy_eV": 0.6}, "unpaired_electrons": {"+2": 0, "+1": 1}, "capture_of_a_carrier": {"charge_before": 1, "captures": "hole", "zero_phonon_line_eV": 2.14, "relaxation_energy_eV": 0.71, "mean_phonon_energy_meV": 82, "huang_rhys_factor": null, "classical_barrier_to_nonradiative_capture_eV": 0.73, "emission_peak_if_radiative_eV": 1.43, "emission_width_at_300_K_eV": 0.59}}, "ground_state": {"method": "r²SCAN", "program": "our DFT code", "energy_above_hull_meV_per_atom": 17, "magnetic_order": "none"}, "notes_on_the_results": {"notes": ["The perfect crystal gains by a distortion that a defect or a carrier set off in another calculation, so it is probably unstable at 0 K, and these numbers are for the undistorted form.", "Charges from +2 to 0 were calculated, in a supercell of 68 atoms whose images lie 9.9 Å apart. There, at one mean-value k-point, away from Γ, VASP relaxed seven defect structures with PBEsol, and then, with r²SCAN, the best at each charge that the defect held. A relaxation stops, often at its first step in the second functional, once it is predicted to gain under 4 meV more in the first or 8 meV in the second, and that gain is counted. One that runs out of steps may have up to 50 meV left. The size correction (after Kumagai and Oba) uses a static permittivity of 29 to 44 by axis. Of three sites it is on the one that is lowest at a charge of +2, by 0.21 and 1.11 eV in PBEsol. Its other charges were started only there, and on another site its levels may differ. Of the seven sites that O has, only three were calculated.", "Aligned by the mean electrostatic potential, HSE06's valence-band top lies 0.49 eV below r²SCAN's, and its conduction-band bottom 0.40 eV above r²SCAN's, whose gap is 2.80 eV with the supercell's settings. These values leave out spin–orbit coupling, which narrows the ground state's gap by 0.18 eV. Unless it is said below, a deep level stays put while those edges move, so its depth changes by that edge's shift.", "At the level (+2/+1) the electron is localised on a single V (one with 5 O neighbours). Its energy is taken from the orbital that it fills, in the distorted cell with that orbital empty, since r²SCAN would spread it out, and moves with the conduction-band bottom from r²SCAN to HSE06. The level (+1/0) isn't given: a further electron may well be held like the one before it, but this method can't show how deeply. It isn't known whether the defect can turn negative.", "At a charge of +2, its nearest V (at first 1.65 Å away) moves about 0.85 Å outwards. At a charge of +1 the defect has the localised electron. 76% of its orbital is on one V. The V's 5 bonds to O, of 1.70 to 2.06 Å, lengthen by between 0.03 and 0.07 Å.", "At a charge of 0 it or the atoms near it can rearrange, but the best such structure that was found misses being stable by 0.34 eV where it comes nearest: its nearest V (at first 1.65 Å away) moves about 0.75 Å outwards.", "A known phase that wasn't calculated might rule that growth out. These energies put the crystal 7 meV per atom above its competing phases of other formulas, which is within the functional's error, so it is taken as level with them, which narrows the chemical potentials' range or fixes them.", "At a charge of +1 the defect can capture a hole from the valence-band top, which frees 2.14 eV. The atoms then move, by 3.2 amu^½ Å in mass-weighted distance, and give 0.71 eV to phonons, so the emission peaks at 1.43 eV. Of that relaxation, 0.33 eV is the correction for the cell's size, mostly for the ions' polarisation beyond it. The motion and its forces are only those within the cell. By the forces that set off that motion, the phonons' mean energy is 82 meV, and so the Huang–Rhys factor is 8.6. That makes the band 0.57 eV wide at half its height in the cold, and 0.59 eV at 300 K. The two states' parabolas cross 0.73 eV up, which is the classical barrier to capture without light. Any error in HSE06's gap passes into these energies. Stiff modes rule the phonons' mean energy, and far softer ones the atoms' motion, so that Huang–Rhys factor can't be trusted. The hole is taken from its band's edge, though by this method it first traps itself in this crystal, by 0.38 eV, which would lower the zero-phonon line by as much. In our tests in GaN, this method's emission peaks were 0.15 to 0.9 eV too low.", "These further numbers aren't settled. By r²SCAN's own states, at +2, +1 and 0, without the trapped one, (+1/0) lies 0.32 eV inside the conduction band. A carrier in a wide orbital is counted from its band edge there, and moves with it from r²SCAN to HSE06. The energy of so spread an electron depends on the cell. At its one k-point, the perfect crystal's lowest empty level lies 0.00 eV above the conduction-band bottom.", "By this method an electron also traps itself in the perfect crystal, by at least 0.67 eV, so no more than the rest of its depth binds it to the defect.", "These numbers aren't settled, and are only for information. With the Fermi level at the valence-band top, the formation energy came out at 1.37 eV or less at a charge of 0. A bound isn't a run's energy, but that of the next charge with a weakly bound carrier added.", "O₂ is taken as no richer than at 1000 K and 1 bar, and all else is at 0 K. With the Fermi level less than 2.31 eV above the valence-band top its energy is below zero, so it would form until it had pushed the Fermi level back.", "The remaining notes are on the crystal's structure and ground state.", "The crystal's relaxation moved far from the starting structure.", "Such an estimate is often off by about 10 meV per atom. The estimate rests on a structure that a learned potential relaxed, and DFT didn't.", "Another structure of this formula, one from the Materials Project in space group P2_1/c, lies 11 meV per atom below the crystal.", "Without spin–orbit coupling, a wide gap in r²SCAN of an oxide of Bi is typically within about 10% of the measured edge of absorption."]}, "run_times": {"this_property": ["Our DFT code, r²SCAN single point (17 atoms, 36 k-points): 12 s on 4 vCPUs (AMD EPYC).", "Our DFT code, HSE06 single point with band energies (17 atoms, 36 k-points, bands at 4 k-points): 94 s on 16 vCPUs (AMD EPYC).", "Our DFT code, r²SCAN single point with band energies (17 atoms, 90 k-points, bands at 4 k-points): 34 s on 4 vCPUs (AMD EPYC).", "Our DFT code, r²SCAN DFPT Γ-point phonons, permittivity and Born charges with their ground state (17 atoms, 75 k-points, further k-points of its own for the field's response): 86 s on 16 vCPUs (AMD EPYC).", "pydefect, finite-size charge corrections, 12 runs: 2 to 5 s each on 4 vCPUs, summing to 40 s.", "Its runs, timed or not, include those on the perfect crystal, and any on an element, but not those behind its hull of competing phases."]}}